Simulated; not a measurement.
{"formula": "LiI", "space_group": "Fm-3m", "property": "the electronic and static permittivities, Born charges and optical vibrations at Γ", "method": {"name": "the dielectric response, starting from the crystal as relaxed in r²SCAN+rVV10", "program": "our DFT code", "run_in": "r²SCAN+rVV10", "as_run": ["Our DFT code calculated the response to a field by perturbation theory in r²SCAN, and the vibrations at Γ from displacements in r²SCAN+rVV10, for the relaxed crystal."], "by_quantity": ["birefringence: r²SCAN, of the electrons alone, at long wavelengths; in size", "electronic permittivity: r²SCAN", "refractive index: r²SCAN, of the electrons alone, at long wavelengths"], "in_general": "Perturbation theory gives the electronic permittivity and, except in most magnets, the Born charges. Where it can't take the ground state's functional, another stands in. Harmonic vibrations give the ions' part. Against measurements, r²SCAN's electronic permittivity was typically 5% off (HSE06's 2%), at worst 31% high or 66% low, and the top frequency 3%. Across 120 crystals, r²SCAN's static permittivity was typically 4% off below 20, and 21% above. Our DFT code gives the electrons' response and force constants. A repeat uses VASP. Our own scripts take slopes where runs give only forces or Berry phases, impose symmetry and sum rules, find the modes, and apply Gonze and Lee's formulas."}, "notes": ["Our DFT code calculated the response to a field by perturbation theory in r²SCAN, and the vibrations at Γ from displacements in r²SCAN+rVV10, for the relaxed crystal."], "values": {"electronic_permittivity": "3.87 (in r²SCAN)", "static_permittivity": 15.1, "refractive_index": "1.968 (in r²SCAN)", "birefringence": "0 (in r²SCAN)", "lowest_optical_vibration_at_Γ_in_cm⁻¹": 145, "highest_vibration_at_Γ_without_the_longitudinal_shift_in_cm⁻¹": 145, "highest_vibration_at_Γ_with_the_longitudinal_shift_in_cm⁻¹": 287}, "structure": {"cell": {"a": 5.964}, "sites": [["Li", "4a", 0, 0, 0], ["I", "4b", 0.5, 0.5, 0.5]], "relaxed_in": "r²SCAN+rVV10", "starting_structure": "a measured one from the Crystallography Open Database"}, "notes_on_the_results": {"notes": ["Electronic permittivity ε∞, with the ions held: 3.87. Well below the gap and above the vibrations, the mean gives a refractive index of 1.968.", "Born charges in e, as means over directions: Li +1.30, I −1.30.", "Static permittivity, with the ions free and the cell held: 15.1. The ions' part comes from the vibration at 145 cm⁻¹, whose kinetic energy is 95% Li.", "Optical vibrations at Γ, without the longitudinal shift, in cm⁻¹: 145* (×3). Those marked * are infrared-active. With the field that a long polar wave brings, the highest frequency in any direction is 287 cm⁻¹."]}, "run_times": {"this_calculation": ["Our DFT code, r²SCAN+rVV10 finite-difference Γ-point phonons with their ground state (2 atoms, 6×6×6 k-mesh): 32 s on 4 vCPUs (Intel Xeon).", "Our DFT code, r²SCAN DFPT permittivity and Born charges with their ground state (2 atoms, 6×6×6 k-mesh, 6×6×6 k-mesh for the field's response in a reduced basis, 10×10×10 k-mesh for the sum of the electric susceptibility): 36 s on 4 vCPUs (Intel Xeon).", "Together these used 4.5 vCPU-minutes."]}}